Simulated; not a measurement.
{"formula": "Sn3O4", "space_group": "P2_1/c", "property": "point defect", "of": {"defect": "Cl on O's site", "site": ["O", "4e", 0.2313, 0.6802, 0.5028]}, "method": {"name": "HSE06 supercell at one k-point, with the atoms relaxed from where r²SCAN+rVV10 left them after a search in PBEsol, and corrected for its size, with r²SCAN+rVV10's changes of energy in a larger supercell of 112 atoms", "program": "VASP 6.6.1, with our DFT code for the band gap and the permittivities, and pydefect 0.10.1 for the correction", "known_error": "Twenty donors' levels were 0.13 eV from measured ones on average, but the eight deeper than 0.1 eV were 0.3 off and the worst 1.2; those tests had no larger supercell and no relaxation in the hybrid."}, "notes": ["Only the nearest neighbours are listed, so longer bonds may be left out. An element's sites are numbered in the order in which the structure lists them.", "The remaining notes are on the crystal's structure and ground state.", "The gap in r²SCAN+rVV10 is typically 20 to 30% too narrow, by our tests."], "caution": "Some of these results are doubtful; see the notes after them.", "structure": {"cell": {"a": 8.142, "b": 4.843, "c": 5.751, "beta": 94.85}, "sites": [["Sn", "2a", 0, 0, 0], ["Sn", "4e", 0.3263, 0.0018, 0.7091], ["O", "4e", 0.0965, 0.1975, 0.7245], ["O", "4e", 0.2313, 0.6802, 0.5028]], "relaxed_in": "r²SCAN+rVV10", "starting_structure": "a calculated one from the Materials Cloud three-dimensional crystals database, as copied in the data set Massive Atomic Diversity"}, "values": {"host_band_gap_eV": 2.51, "stable_charges": [1, 0, -1], "transition_levels": [{"charges": "+1/0", "above_valence_band_eV": 2.19, "below_conduction_band_eV": 0.32}, {"charges": "0/-1", "above_valence_band_eV": 2.43, "below_conduction_band_eV": 0.07}], "capture_of_a_carrier": {"charge_before": 0, "captures": "hole", "zero_phonon_line_eV": 2.19, "relaxation_energy_eV": 0.44, "mean_phonon_energy_meV": 38, "huang_rhys_factor": 11.7, "classical_barrier_to_nonradiative_capture_eV": 1.73, "emission_peak_if_radiative_eV": 1.75, "emission_width_at_300_K_eV": 0.39}}, "ground_state": {"method": "r²SCAN+rVV10", "program": "our DFT code", "energy_above_hull_meV_per_atom": 25, "magnetic_order": "none"}, "notes_on_the_results": {"notes": ["Charges from +1 to −1 were calculated, in a supercell of 56 atoms whose images lie 9.7 Å apart. There, at one mean-value k-point, away from Γ, VASP relaxed 19 defect structures with PBEsol, and then, with r²SCAN+rVV10, the best at each charge that the defect held. A relaxation stops, often at its first step in the second functional, once it is predicted to gain under 4 meV more in the first or 8 meV in the second, and that gain is counted. One that runs out of steps may have up to 50 meV left. The size correction (after Kumagai and Oba) uses a static permittivity of 10.6 to 11.9 by axis. Each of two sites of O had its own search through the charges. The numbers here are for the site O2, on which the defect costs least in r²SCAN+rVV10, to within 0.05 eV, at a charge of 0.", "VASP then relaxed the perfect cell and four of the defect's structures in HSE06, on the same lattice but without dispersion forces. The perfect cell's atoms moved by up to 0.02 Å, which gained 0.03 eV, and the defect's structures were given the same moves beforehand. The valence-band top is the perfect cell's highest level, moved by r²SCAN's step from its k-point to the true top. The gap of 2.51 eV is HSE06's by our DFT code on r²SCAN's structure, plus the 0.02 eV by which relaxing widened it at the cell's k-point. These values leave out spin–orbit coupling, which hardly changes the ground state's gap.", "With r²SCAN+rVV10, VASP also relaxed the states that are stable or nearly so in a larger supercell, of 112 atoms whose images lie 12.7 Å apart, and corrected them likewise. That changed their energies by −0.01 eV at +1, −0.01 eV at 0 and +0.09 eV at −1. HSE06 wasn't run in that cell, and its energies at those charges are given the same changes. A still larger cell might move a level by up to as much again, either way.", "As the Fermi level rises through the gap, the defect's charge goes from +1 to 0, then −1. (+1/0) lies 2.19 eV above the valence-band top and 0.32 eV below the conduction-band bottom. (0/−1) lies 2.43 eV above the valence-band top and 0.07 eV below the conduction-band bottom.", "Counting from the valence-band top, the study from r²SCAN+rVV10's energies, in HSE06's gap of 2.49 eV on r²SCAN's structure, has (+1/0) at 2.09 eV; (0/−1) at 2.38 eV.", "At a charge of +1, it has 3 Sn at 2.57 to 2.71 Å and 4 O at 2.85 to 3.11 Å, where O had 3 Sn at 2.06 to 2.10 Å and 4 O at 2.60 to 2.96 Å, and lies 0.5 Å off the site, and 2 Sn atoms have moved 0.6 to 0.8 Å away from the defect's site. At a charge of 0, with one unpaired electron and 48% of the atoms' spin on two Sn, it has 3 Sn at 2.54 to 2.72 Å and 3 O at 2.85 to 3.05 Å, where O had 3 Sn at 2.06 to 2.10 Å and 3 O at 2.60 to 2.96 Å, and lies 0.4 Å off the site, and 2 Sn atoms have moved 0.7 to 0.8 Å away from the defect's site. At a charge of −1, it has 3 Sn at 2.52 to 2.82 Å and 3 O at 2.86 to 3.04 Å, where O had 3 Sn at 2.06 to 2.10 Å and 3 O at 2.60 to 2.96 Å, and lies 0.4 Å off the site, and one Sn atom has moved 0.9 Å away from the defect's site.", "The defect's own relaxation in HSE06 gained 0.01 eV at +1, 0.01 eV at 0 and 0.01 eV at −1.", "At a charge of 0 the defect can capture a hole from the valence-band top, which frees 2.19 eV. The atoms then move, by 3.5 amu^½ Å in mass-weighted distance, and give 0.44 eV to phonons, so the emission peaks at 1.75 eV. Of that relaxation, 0.15 eV is the correction for the cell's size, mostly for the ions' polarisation beyond it. The motion and its forces are only those within the cell. By the forces that set off that motion, the phonons' mean energy is 38 meV, and so the Huang–Rhys factor is 12. That makes the band 0.30 eV wide at half its height in the cold, and 0.39 eV at 300 K. The two states' parabolas cross 1.7 eV up, which is the classical barrier to capture without light. Any error in HSE06's gap passes into these energies. Stiff modes rule the phonons' mean energy, so the Huang–Rhys factor is a lower bound. In our one test, HSE06 put the emission of C in GaN 0.6 eV too low.", "The levels on the other site are only for information, and are from r²SCAN+rVV10's energies in the first supercell, counted from HSE06's valence-band top. On O1 it costs 0.43 eV more in mid-gap, and has (+1/−1) at 2.27 eV.", "The level (0/−1) lies so near the conduction-band bottom that the charge −1 may not be stable. HSE06 often makes so wide a gap too narrow, by a few tenths of an eV or, in the widest, by over 2 eV, so levels may lie further from one edge or both than is given, and one just inside the true gap may be missed."]}, "run_times": {"this_property": ["Our DFT code, r²SCAN single point, 2 runs (14 atoms): 6 s (48 k-points) and 15 s (160 k-points) on 4 vCPUs.", "Our DFT code, r²SCAN single point with band energies, 4 runs (14 atoms): from 7 s (48 k-points, bands at 24 k-points) to 20 s (48 k-points, bands at 97 k-points) on 4 vCPUs, summing to 46 s.", "Our DFT code, HSE06 single point with band energies (14 atoms, 48 k-points, bands at 7 k-points): 1.8 min on 16 vCPUs (AMD EPYC).", "Our DFT code, r²SCAN DFPT Γ-point phonons, permittivity and Born charges with their ground state (14 atoms, 72 k-points, further k-points of its own for the field's response): 45 s on 16 vCPUs (AMD EPYC).", "pydefect, finite-size charge corrections, 34 runs: 2 to 4 s each on 4 vCPUs, summing to 93 s.", "Its runs, timed or not, include those on the perfect crystal, and the semilocal search for the defect's structures."]}}